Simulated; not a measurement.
{"material": "amorphous Y₂O₃ on In₂AsP", "family": "amorphous insulators on silicon, germanium and other cubic channels", "design": {"channel": "In2AsP", "host": "Y", "guest": null, "share": 0.1, "nitrogen": 0}, "what": "one periodic stack of amorphous Y₂O₃ and In₂AsP(001), with two interfaces", "formula": "In48Y56As20O96P20", "method": "A stack is periodic, with two abrupt interfaces on In₂AsP(001), and has no native oxide, interlayer, hydrogen or fixed charge. Both of the channel's faces end in In. The insulator has just enough extra anions to take the electrons of the faces' cut bonds. The channel is an unstrained, ordered cell of eight atoms, and not a random alloy. The insulator was melted and quenched between the faces by the learned potential PET-MAD, with every mass set to 25 u, under restraints that keep the channel whole, its back bonds free of anions, the anions apart and the film unpolarised. Then r²SCAN relaxed it for up to about eight steps at one k-point, with the channel's inner planes held, and lined up the two sides by the potentials at their atoms. The insulator's edges are medians over 6 cells of the glass alone, which PET-MAD quenched and r²SCAN relaxed. They are from PBE0 with 1/ε∞ of exact exchange, in one snapshot of PET-MAD's zero-point and 300 K vibrations. The channel's edges are HSE06's at r²SCAN's lattice, with the valence edge raised as spin–orbit coupling raises r²SCAN's. The code is our DFT code, but for the channel's lattice and spin–orbit shift and the glass's ε∞, which are VASP's.", "check_against_measurements": {"summary": "This method failed its check, against internal photoemission from one group on 12 channels and photoemission from seven groups on silicon. Between channels, a change in the insulator's conduction edge over the channel's valence edge was 0.68 eV off (root mean square), where 0.5 was allowed and predicting no change gives 0.70. A change of insulator was 0.69 eV off for electrons, against 0.64, and 0.87 for holes, against 0.92. Without silica, both were about twice as far off as predicting no change. Against internal photoemission, the conduction edges of insulators other than silica lay 0.5 eV too low on silicon, on average, and 0.5 eV too high on germanium. Barriers for holes were 0.7 eV too high on average, and Al₂O₃'s and HfO₂'s on silicon 0.9 to 2.3 eV too high. Nine of the alloy channels weren't compared, SiGe among them. The channel's gap, which the barrier for electrons subtracts, is unchecked, as are the density, the permittivity and the bonds.", "properties": {}}, "caveats": ["The potential feels no long-range field, and it sets where the ions near the interface end up, and so the interface's dipole. Melting eight pairs again in r²SCAN moved their mean barriers by up to 0.7 eV, and the standard errors leave that out.", "A stack has a gap if r²SCAN gives it over 0.3 eV at its one k-point. The others are averaged in, and the mean is unsound if they are the majority.", "By our own rule, a cell is partly crystallised if its cations' strongest Bragg peak is over half a perfect crystal's. Glassy ones have 0.15 to 0.4 of it, and some lie between.", "The hybrid's gaps of these glasses can miss those of real films by about 2 eV either way. Silica's is 9.9 eV against a measured 8.9 (Afanas'ev and Stesmans, 2000)."], "this_stack": {"electron_barrier_ev": 2.652, "hole_barrier_ev": 2.068, "r2scan_gap_at_one_k_point_ev": 1.491}, "mean_of_all_stacks": {"electron_barrier_ev": 2.58, "hole_barrier_ev": 2.14, "percent_with_a_gap": 90.0}, "partly_crystallised": false, "strongest_bragg_peak_of_the_cations": 0.31, "mean_atom_of_the_channel_faces": {"bonds_to_insulator_anions": 2.188, "bonds_to_insulator_cations": 0.0, "bonds_along_the_face": 0.0, "share_with_under_four_bonds": 0.0}, "largest_force_left_ev_angstrom": 0.089, "quench_ps": 14.1, "structure_from_learned_potential": {"lattice_angstrom": [[12.012, 0.0, 0.0], [0.0, 12.012, 0.0], [0.0, 0.0, 32.808]], "sites_fractional": [["In", 0.0394, 0.0383, 0.464], ["In", 0.2587, 0.2547, 0.4469], ["In", 0.0129, 0.4863, 0.4491], ["In", 0.2329, 0.7269, 0.4516], ["In", 0.5447, 0.0135, 0.4775], ["In", 0.7611, 0.2558, 0.4599], ["In", 0.4804, 0.4734, 0.4595], ["In", 0.7519, 0.7424, 0.4637], ["P", 0.1344, 0.3735, 0.4035], ["As", 0.397, 0.1098, 0.4177], ["P", 0.1243, 0.8821, 0.4173], ["As", 0.3818, 0.6198, 0.4098], ["P", 0.6247, 0.3726, 0.4143], ["As", 0.884, 0.1245, 0.4141], ["P", 0.629, 0.874, 0.4179], ["As", 0.8744, 0.6219, 0.4126], ["In", 0.002, 0.247, 0.3643], ["In", 0.253, 0.0027, 0.3684], ["In", 0.0021, 0.7519, 0.3675], ["In", 0.2518, 0.5061, 0.3623], ["In", 0.504, 0.2461, 0.3673], ["In", 0.7456, 0.9972, 0.3686], ["In", 0.5118, 0.7567, 0.3672], ["In", 0.7431, 0.4997, 0.3665], ["P", 0.125, 0.125, 0.3203], ["As", 0.375, 0.375, 0.3203], ["P", 0.125, 0.625, 0.3203], ["As", 0.375, 0.875, 0.3203], ["P", 0.625, 0.125, 0.3203], ["As", 0.875, 0.375, 0.3203], ["P", 0.625, 0.625, 0.3203], ["As", 0.875, 0.875, 0.3203], ["In", 0.004, 0.0, 0.2746], ["In", 0.246, 0.25, 0.2746], ["In", 0.004, 0.5, 0.2746], ["In", 0.246, 0.75, 0.2746], ["In", 0.504, 0.0, 0.2746], ["In", 0.746, 0.25, 0.2746], ["In", 0.504, 0.5, 0.2746], ["In", 0.746, 0.75, 0.2746], ["P", 0.125, 0.375, 0.2288], ["As", 0.375, 0.125, 0.2288], ["P", 0.125, 0.875, 0.2288], ["As", 0.375, 0.625, 0.2288], ["P", 0.625, 0.375, 0.2288], ["As", 0.875, 0.125, 0.2288], ["P", 0.625, 0.875, 0.2288], ["As", 0.875, 0.625, 0.2288], ["In", 0.004, 0.25, 0.1831], ["In", 0.246, 0.0, 0.1831], ["In", 0.004, 0.75, 0.1831], ["In", 0.246, 0.5, 0.1831], ["In", 0.504, 0.25, 0.1831], ["In", 0.746, 0.0, 0.1831], ["In", 0.504, 0.75, 0.1831], ["In", 0.746, 0.5, 0.1831], ["P", 0.125, 0.125, 0.1373], ["As", 0.375, 0.375, 0.1373], ["P", 0.125, 0.625, 0.1373], ["As", 0.375, 0.875, 0.1373], ["P", 0.625, 0.125, 0.1373], ["As", 0.875, 0.375, 0.1373], ["P", 0.625, 0.625, 0.1373], ["As", 0.875, 0.875, 0.1373], ["In", 0.0026, 0.0052, 0.0911], ["In", 0.247, 0.2493, 0.0913], ["In", 0.008, 0.4973, 0.092], ["In", 0.2427, 0.7556, 0.0898], ["In", 0.5033, 0.0018, 0.0872], ["In", 0.7455, 0.2494, 0.0913], ["In", 0.5023, 0.5052, 0.0909], ["In", 0.7328, 0.7604, 0.0917], ["P", 0.1289, 0.3759, 0.0444], ["As", 0.3784, 0.1406, 0.04], ["P", 0.138, 0.8978, 0.0433], ["As", 0.3751, 0.6333, 0.0424], ["P", 0.6346, 0.3858, 0.0461], ["As", 0.8675, 0.1217, 0.044], ["P", 0.6259, 0.8802, 0.0381], ["As", 0.8721, 0.6315, 0.0517], ["In", 0.008, 0.2405, 0.0016], ["In", 0.2385, 0.04, 0.9887], ["In", 0.9836, 0.7845, 0.0136], ["In", 0.2736, 0.4831, 0.999], ["In", 0.5026, 0.2881, 0.998], ["In", 0.7677, 0.9953, 0.9864], ["In", 0.5155, 0.7399, 0.9921], ["In", 0.7463, 0.5245, 0.0009], ["O", 0.4745, 0.7275, 0.9306], ["O", 0.7803, 0.1053, 0.5768], ["O", 0.8786, 0.2652, 0.8647], ["O", 0.5553, 0.0878, 0.6216], ["O", 0.3965, 0.4975, 0.8775], ["O", 0.9204, 0.029, 0.8664], ["O", 0.0181, 0.7713, 0.8002], ["O", 0.1829, 0.4733, 0.9462], ["O", 0.7506, 0.6908, 0.7722], ["O", 0.1409, 0.1729, 0.4831], ["Y", 0.2849, 0.3762, 0.9034], ["Y", 0.8628, 0.1405, 0.8103], ["O", 0.0498, 0.2686, 0.6791], ["Y", 0.4828, 0.1085, 0.913], ["Y", 0.3445, 0.9556, 0.7698], ["Y", 0.9518, 0.7783, 0.9179], ["O", 0.7334, 0.2994, 0.6589], ["O", 0.3784, 0.4845, 0.7138], ["Y", 0.9301, 0.7996, 0.6401], ["Y", 0.5371, 0.269, 0.6448], ["Y", 0.8283, 0.5177, 0.7623], ["O", 0.4562, 0.3745, 0.7837], ["O", 0.7872, 0.6761, 0.6405], ["O", 0.4711, 0.11, 0.5273], ["O", 0.6914, 0.9191, 0.841], ["O", 0.9564, 0.3199, 0.9481], ["O", 0.5222, 0.6858, 0.7029], ["O", 0.5976, 0.6403, 0.8687], ["Y", 0.2424, 0.1671, 0.8353], ["O", 0.3272, 0.0662, 0.7176], ["O", 0.3866, 0.835, 0.5814], ["Y", 0.5418, 0.512, 0.7422], ["Y", 0.4917, 0.764, 0.6398], ["O", 0.7039, 0.5428, 0.7093], ["Y", 0.0551, 0.9599, 0.8286], ["Y", 0.0172, 0.3861, 0.8285], ["O", 0.1664, 0.4382, 0.6404], ["O", 0.4065, 0.4064, 0.9627], ["O", 0.6551, 0.9473, 0.9363], ["Y", 0.0279, 0.2588, 0.5305], ["O", 0.9862, 0.5997, 0.8891], ["O", 0.7284, 0.0592, 0.6944], ["O", 0.9192, 0.3649, 0.4823], ["O", 0.2261, 0.2888, 0.7672], ["O", 0.6061, 0.8803, 0.5153], ["O", 0.8042, 0.7525, 0.8791], ["Y", 0.1943, 0.2545, 0.6365], ["Y", 0.5347, 0.5225, 0.9206], ["O", 0.2436, 0.8284, 0.7354], ["O", 0.6548, 0.413, 0.8805], ["Y", 0.115, 0.6736, 0.8457], ["O", 0.89, 0.878, 0.9705], ["O", 0.3577, 0.2902, 0.6645], ["Y", 0.0397, 0.0123, 0.5903], ["O", 0.1149, 0.607, 0.4798], ["Y", 0.0426, 0.4886, 0.5907], ["O", 0.8862, 0.8203, 0.7057], ["O", 0.3538, 0.4497, 0.577], ["O", 0.1041, 0.7838, 0.6652], ["O", 0.6902, 0.3294, 0.5121], ["Y", 0.2637, 0.5355, 0.5267], ["Y", 0.9061, 0.269, 0.6309], ["O", 0.4072, 0.126, 0.7963], ["O", 0.7127, 0.6263, 0.5079], ["O", 0.9234, 0.9889, 0.6427], ["Y", 0.424, 0.6447, 0.8433], ["O", 0.6833, 0.3937, 0.7698], ["O", 0.155, 0.0612, 0.8813], ["O", 0.5256, 0.3029, 0.576], ["O", 0.8911, 0.9672, 0.7853], ["O", 0.2834, 0.7447, 0.8533], ["O", 0.914, 0.3577, 0.5699], ["O", 0.6251, 0.1482, 0.8688], ["O", 0.8788, 0.8184, 0.4991], ["Y", 0.276, 0.9123, 0.8845], ["O", 0.8046, 0.4873, 0.9404], ["Y", 0.8972, 0.001, 0.7168], ["Y", 0.0542, 0.732, 0.7327], ["Y", 0.7318, 0.0002, 0.6292], ["O", 0.8724, 0.5015, 0.8257], ["O", 0.2942, 0.1698, 0.5888], ["Y", 0.7144, 0.7285, 0.7053], ["O", 0.462, 0.5633, 0.5134], ["O", 0.6985, 0.0981, 0.4899], ["O", 0.3698, 0.2224, 0.8826], ["Y", 0.3485, 0.4787, 0.6478], ["Y", 0.7442, 0.4909, 0.6484], ["O", 0.1408, 0.3945, 0.542], ["O", 0.1615, 0.5052, 0.8245], ["Y", 0.0515, 0.4606, 0.6991], ["O", 0.9457, 0.595, 0.7186], ["Y", 0.821, 0.8121, 0.8119], ["O", 0.9765, 0.0459, 0.5241], ["O", 0.1367, 0.2996, 0.8729], ["O", 0.0436, 0.8281, 0.581], ["O", 0.0162, 0.6731, 0.9674], ["Y", 0.2142, 0.7708, 0.6078], ["O", 0.7163, 0.505, 0.5823], ["O", 0.2357, 0.9767, 0.8195], ["O", 0.5386, 0.4585, 0.6398], ["O", 0.8841, 0.1752, 0.7442], ["O", 0.0776, 0.0348, 0.7177], ["Y", 0.21, 0.9496, 0.6852], ["Y", 0.3872, 0.2327, 0.7398], ["Y", 0.8088, 0.4622, 0.5276], ["O", 0.155, 0.6279, 0.5702], ["O", 0.5903, 0.2302, 0.9489], ["Y", 0.717, 0.2307, 0.7267], ["Y", 0.7812, 0.5662, 0.8754], ["Y", 0.0215, 0.1665, 0.9046], ["O", 0.2977, 0.7304, 0.5091], ["O", 0.6347, 0.8657, 0.6629], ["Y", 0.0674, 0.2077, 0.7435], ["O", 0.1774, 0.5833, 0.7317], ["O", 0.6806, 0.1683, 0.7903], ["Y", 0.0232, 0.7223, 0.5278], ["Y", 0.5383, 0.4904, 0.5721], ["O", 0.5441, 0.1962, 0.7076], ["O", 0.7964, 0.8668, 0.5854], ["O", 0.1089, 0.1365, 0.9668], ["O", 0.9286, 0.4473, 0.6459], ["O", 0.0885, 0.8356, 0.8814], ["Y", 0.2778, 0.4661, 0.7751], ["Y", 0.3391, 0.6783, 0.7186], ["O", 0.992, 0.3864, 0.7599], ["Y", 0.8006, 0.9661, 0.5279], ["O", 0.0507, 0.1938, 0.5956], ["O", 0.3474, 0.3707, 0.4848], ["O", 0.4088, 0.6117, 0.7797], ["Y", 0.0054, 0.5047, 0.9443], ["O", 0.2029, 0.9697, 0.6172], ["O", 0.0514, 0.1576, 0.8087], ["O", 0.4667, 0.9462, 0.8679], ["Y", 0.3877, 0.0134, 0.5991], ["O", 0.9191, 0.6041, 0.556], ["Y", 0.7435, 0.6933, 0.5728], ["Y", 0.7694, 0.2999, 0.9214], ["Y", 0.4732, 0.7537, 0.5306], ["Y", 0.5365, 0.0048, 0.6963], ["Y", 0.7558, 0.0354, 0.8917], ["Y", 0.5969, 0.3153, 0.8235], ["Y", 0.5992, 0.8185, 0.8931], ["Y", 0.3672, 0.2733, 0.5456], ["O", 0.8249, 0.1273, 0.942], ["O", 0.4009, 0.9189, 0.6596], ["O", 0.5228, 0.9373, 0.7581], ["O", 0.5601, 0.6808, 0.5833], ["O", 0.3303, 0.6677, 0.6487], ["O", 0.6134, 0.6013, 0.9748], ["Y", 0.5679, 0.0322, 0.8141], ["O", 0.3414, 0.0003, 0.9409], ["Y", 0.6362, 0.1838, 0.5486]]}, "structure_after_r2scan": {"lattice_angstrom": [[12.012, 0.0, 0.0], [0.0, 12.012, 0.0], [0.0, 0.0, 32.808]], "sites_fractional": [["In", 0.0402, 0.0287, 0.465], ["In", 0.2551, 0.2484, 0.4479], ["In", 0.0104, 0.4772, 0.4505], ["In", 0.2296, 0.7163, 0.4546], ["In", 0.5483, 0.9992, 0.4789], ["In", 0.7592, 0.246, 0.4607], ["In", 0.4769, 0.4646, 0.4615], ["In", 0.749, 0.7306, 0.4663], ["P", 0.1336, 0.3692, 0.4039], ["As", 0.3957, 0.1047, 0.4185], ["P", 0.1257, 0.8745, 0.4181], ["As", 0.3815, 0.6151, 0.4118], ["P", 0.6227, 0.3669, 0.4153], ["As", 0.8849, 0.1182, 0.4152], ["P", 0.6304, 0.8675, 0.4187], ["As", 0.8737, 0.6158, 0.4136], ["In", 0.9993, 0.244, 0.3649], ["In", 0.2519, 0.0006, 0.3691], ["In", 0.0001, 0.749, 0.3685], ["In", 0.2507, 0.5046, 0.3632], ["In", 0.5008, 0.2431, 0.3679], ["In", 0.7448, 0.995, 0.3693], ["In", 0.509, 0.7537, 0.368], ["In", 0.7405, 0.4963, 0.3673], ["P", 0.125, 0.125, 0.3203], ["As", 0.375, 0.375, 0.3203], ["P", 0.125, 0.625, 0.3203], ["As", 0.375, 0.875, 0.3203], ["P", 0.625, 0.125, 0.3203], ["As", 0.875, 0.375, 0.3203], ["P", 0.625, 0.625, 0.3203], ["As", 0.875, 0.875, 0.3203], ["In", 0.004, 0.0, 0.2746], ["In", 0.246, 0.25, 0.2746], ["In", 0.004, 0.5, 0.2746], ["In", 0.246, 0.75, 0.2746], ["In", 0.504, 0.0, 0.2746], ["In", 0.746, 0.25, 0.2746], ["In", 0.504, 0.5, 0.2746], ["In", 0.746, 0.75, 0.2746], ["P", 0.125, 0.375, 0.2288], ["As", 0.375, 0.125, 0.2288], ["P", 0.125, 0.875, 0.2288], ["As", 0.375, 0.625, 0.2288], ["P", 0.625, 0.375, 0.2288], ["As", 0.875, 0.125, 0.2288], ["P", 0.625, 0.875, 0.2288], ["As", 0.875, 0.625, 0.2288], ["In", 0.004, 0.25, 0.1831], ["In", 0.246, 0.0, 0.1831], ["In", 0.004, 0.75, 0.1831], ["In", 0.246, 0.5, 0.1831], ["In", 0.504, 0.25, 0.1831], ["In", 0.746, 0.0, 0.1831], ["In", 0.504, 0.75, 0.1831], ["In", 0.746, 0.5, 0.1831], ["P", 0.125, 0.125, 0.1373], ["As", 0.375, 0.375, 0.1373], ["P", 0.125, 0.625, 0.1373], ["As", 0.375, 0.875, 0.1373], ["P", 0.625, 0.125, 0.1373], ["As", 0.875, 0.375, 0.1373], ["P", 0.625, 0.625, 0.1373], ["As", 0.875, 0.875, 0.1373], ["In", 0.0009, 0.0067, 0.0909], ["In", 0.2461, 0.2499, 0.0906], ["In", 0.0047, 0.4993, 0.0915], ["In", 0.2419, 0.7554, 0.0896], ["In", 0.5039, 1.0, 0.0868], ["In", 0.7446, 0.2503, 0.0912], ["In", 0.4986, 0.5082, 0.0902], ["In", 0.7311, 0.7608, 0.0908], ["P", 0.1227, 0.374, 0.0443], ["As", 0.3769, 0.137, 0.0401], ["P", 0.1352, 0.8967, 0.0439], ["As", 0.3662, 0.6296, 0.0412], ["P", 0.6309, 0.3875, 0.0466], ["As", 0.8609, 0.1179, 0.0446], ["P", 0.6189, 0.8741, 0.0368], ["As", 0.8653, 0.6288, 0.05], ["In", 0.9989, 0.2386, 0.002], ["In", 0.2333, 0.037, 0.9892], ["In", 0.9813, 0.782, 0.0135], ["In", 0.2638, 0.4781, 0.997], ["In", 0.4952, 0.2892, 0.9994], ["In", 0.7608, 0.9878, 0.9866], ["In", 0.4965, 0.7373, 0.9885], ["In", 0.7289, 0.5312, 0.999], ["O", 0.4477, 0.7701, 0.9302], ["O", 0.7809, 0.0891, 0.5788], ["O", 0.8582, 0.2121, 0.869], ["O", 0.5532, 0.0697, 0.6243], ["O", 0.4078, 0.4717, 0.8778], ["O", 0.9193, 0.9817, 0.8729], ["O", 0.0187, 0.7537, 0.8037], ["O", 0.1737, 0.4749, 0.9435], ["O", 0.7533, 0.6727, 0.7763], ["O", 0.1394, 0.1641, 0.4842], ["Y", 0.266, 0.3743, 0.8987], ["Y", 0.8617, 0.1157, 0.8086], ["O", 0.0523, 0.2488, 0.6805], ["Y", 0.4735, 0.1051, 0.9127], ["Y", 0.3382, 0.9426, 0.7713], ["Y", 0.946, 0.7839, 0.9163], ["O", 0.7317, 0.2825, 0.6602], ["O", 0.3718, 0.4692, 0.7159], ["Y", 0.9288, 0.7821, 0.6417], ["Y", 0.5351, 0.2526, 0.6464], ["Y", 0.8298, 0.5003, 0.7646], ["O", 0.457, 0.3573, 0.7834], ["O", 0.7856, 0.66, 0.6424], ["O", 0.4756, 0.0983, 0.5274], ["O", 0.6878, 0.9146, 0.8424], ["O", 0.9498, 0.3181, 0.9483], ["O", 0.5214, 0.6671, 0.705], ["O", 0.594, 0.6266, 0.8773], ["Y", 0.2389, 0.1461, 0.8385], ["O", 0.3127, 0.0559, 0.7199], ["O", 0.3844, 0.8208, 0.5844], ["Y", 0.5407, 0.494, 0.7416], ["Y", 0.4889, 0.7484, 0.6428], ["O", 0.7064, 0.5278, 0.7111], ["Y", 0.059, 0.9373, 0.832], ["Y", 0.0249, 0.364, 0.8269], ["O", 0.1653, 0.4218, 0.6425], ["O", 0.3906, 0.3954, 0.9641], ["O", 0.652, 0.95, 0.9353], ["Y", 0.0246, 0.2466, 0.5318], ["O", 0.9756, 0.5975, 0.89], ["O", 0.7258, 0.0426, 0.6958], ["O", 0.9194, 0.3564, 0.4841], ["O", 0.2215, 0.2769, 0.7709], ["O", 0.6038, 0.8622, 0.5164], ["O", 0.7964, 0.7435, 0.8798], ["Y", 0.1947, 0.2387, 0.6372], ["Y", 0.5424, 0.468, 0.921], ["O", 0.2409, 0.8117, 0.7375], ["O", 0.666, 0.3976, 0.8765], ["Y", 0.1171, 0.6564, 0.8491], ["O", 0.8854, 0.8739, 0.9719], ["O", 0.3565, 0.275, 0.6662], ["Y", 0.0369, 0.9979, 0.592], ["O", 0.1127, 0.5951, 0.4822], ["Y", 0.04, 0.473, 0.5932], ["O", 0.8841, 0.8023, 0.7071], ["O", 0.352, 0.4318, 0.579], ["O", 0.1018, 0.767, 0.6672], ["O", 0.6903, 0.3158, 0.5133], ["Y", 0.2601, 0.5194, 0.5291], ["Y", 0.9056, 0.2523, 0.633], ["O", 0.3988, 0.1119, 0.7975], ["O", 0.7117, 0.6114, 0.5098], ["O", 0.9214, 0.9721, 0.6446], ["Y", 0.4312, 0.6242, 0.8467], ["O", 0.6858, 0.3756, 0.7692], ["O", 0.1509, 0.0414, 0.8842], ["O", 0.5271, 0.2879, 0.5777], ["O", 0.8918, 0.9488, 0.7859], ["O", 0.2885, 0.7206, 0.8562], ["O", 0.9103, 0.3426, 0.5721], ["O", 0.6081, 0.1429, 0.8685], ["O", 0.8773, 0.8022, 0.5018], ["Y", 0.2864, 0.8872, 0.8893], ["O", 0.793, 0.4863, 0.9405], ["Y", 0.895, 0.9827, 0.7171], ["Y", 0.0531, 0.7176, 0.7358], ["Y", 0.7291, 0.9832, 0.6308], ["O", 0.878, 0.472, 0.8284], ["O", 0.2972, 0.1555, 0.5898], ["Y", 0.7144, 0.7108, 0.7075], ["O", 0.4582, 0.551, 0.5161], ["O", 0.7022, 0.083, 0.492], ["O", 0.3556, 0.2158, 0.8849], ["Y", 0.3466, 0.4636, 0.6496], ["Y", 0.744, 0.4743, 0.6501], ["O", 0.1355, 0.3826, 0.5436], ["O", 0.1741, 0.4779, 0.8345], ["Y", 0.0537, 0.444, 0.7017], ["O", 0.9478, 0.578, 0.7213], ["Y", 0.8173, 0.8027, 0.8148], ["O", 0.9769, 0.0319, 0.5251], ["O", 0.1229, 0.2763, 0.875], ["O", 0.0427, 0.8142, 0.583], ["O", 0.014, 0.6764, 0.9661], ["Y", 0.2123, 0.7555, 0.6099], ["O", 0.7133, 0.49, 0.5842], ["O", 0.2383, 0.9551, 0.8236], ["O", 0.5371, 0.4425, 0.6428], ["O", 0.8846, 0.158, 0.7443], ["O", 0.0737, 0.0114, 0.7213], ["Y", 0.2058, 0.9325, 0.6872], ["Y", 0.3817, 0.2182, 0.741], ["Y", 0.8072, 0.4501, 0.5296], ["O", 0.1525, 0.6121, 0.5733], ["O", 0.5848, 0.2701, 0.9457], ["Y", 0.7157, 0.2143, 0.7274], ["Y", 0.7801, 0.5582, 0.8751], ["Y", 0.0185, 0.1445, 0.9066], ["O", 0.2914, 0.7191, 0.5126], ["O", 0.6328, 0.8486, 0.6654], ["Y", 0.0693, 0.1865, 0.7443], ["O", 0.1761, 0.569, 0.739], ["O", 0.6813, 0.1501, 0.7908], ["Y", 0.0217, 0.7073, 0.5303], ["Y", 0.5354, 0.4762, 0.5745], ["O", 0.5411, 0.18, 0.7095], ["O", 0.794, 0.8516, 0.5871], ["O", 0.1004, 0.1312, 0.9691], ["O", 0.9281, 0.4291, 0.6488], ["O", 0.0984, 0.8151, 0.8836], ["Y", 0.2834, 0.45, 0.7791], ["Y", 0.3376, 0.6613, 0.722], ["O", 0.9938, 0.3673, 0.7601], ["Y", 0.8021, 0.9521, 0.5295], ["O", 0.0499, 0.1796, 0.5966], ["O", 0.3442, 0.3609, 0.4868], ["O", 0.4151, 0.5936, 0.7822], ["Y", 0.9961, 0.5072, 0.9453], ["O", 0.1999, 0.9574, 0.6196], ["O", 0.0472, 0.1395, 0.8109], ["O", 0.4623, 0.9463, 0.8696], ["Y", 0.3851, 0.9979, 0.6026], ["O", 0.9171, 0.5903, 0.5592], ["Y", 0.74, 0.6789, 0.5749], ["Y", 0.7717, 0.293, 0.9228], ["Y", 0.469, 0.7399, 0.533], ["Y", 0.537, 0.9893, 0.6981], ["Y", 0.7544, 0.0397, 0.8905], ["Y", 0.6007, 0.2996, 0.823], ["Y", 0.597, 0.8151, 0.8947], ["Y", 0.3712, 0.2559, 0.546], ["O", 0.8135, 0.1209, 0.9462], ["O", 0.398, 0.9043, 0.6629], ["O", 0.5161, 0.9246, 0.7597], ["O", 0.5564, 0.666, 0.5859], ["O", 0.3276, 0.6528, 0.6518], ["O", 0.5888, 0.5929, 0.9714], ["Y", 0.5596, 0.0226, 0.8155], ["O", 0.3381, 0.9998, 0.9426], ["Y", 0.6393, 0.1709, 0.5499]]}, "definitions": "The barrier for holes is the channel's valence edge less the insulator's, and that for electrons is the insulator's conduction edge less the channel's. By our own rule, the glass's valence edge passes over one filled level for every 20 anions, which in oxides usually puts it 0.2 to 0.7 eV under the highest, and with nitrogen can put it further. Its conduction edge passes over up to as many empty levels that are spread over fewer than ten atoms.", "run_times": ["r²SCAN and HSE06 on the channel's crystal in our DFT code (8 atoms): 118 s on 16 vCPUs (AMD EPYC).", "melt, quench and vibrations of the glass with PET-MAD, 6 runs (100 atoms): 794 to 1,457 s each on 4 vCPUs (AMD EPYC, Intel Xeon).", "r²SCAN relaxation of the glass in our DFT code, 6 runs (100 atoms): 71 to 793 s each on 16 vCPUs (AMD EPYC, Intel Xeon).", "levels of the glass in our DFT code, once with HSE06 and twice with dielectric-dependent PBE0, 6 runs (100 atoms): 268 to 374 s each on 16 vCPUs (AMD EPYC, Intel Xeon).", "melt and quench of the insulator on the channel with PET-MAD, 10 runs (240 atoms): 604 to 1,366 s each on 16 vCPUs (AMD EPYC, Intel Xeon).", "r²SCAN relaxation of the stack in our DFT code, 10 runs (240 atoms): 256 to 524 s each on 16 vCPUs (AMD EPYC, Intel Xeon)."]}